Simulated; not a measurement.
{"material": "amorphous W₆₄Si₃₆", "family": "amorphous metals", "design": {"base": "W", "second": "Si", "second_percent": 36, "third": null, "third_percent": 0, "fourth": null, "fourth_percent": 0}, "nominal_atomic_percent": {"Si": 36.0, "W": 64.0}, "method": "One cell of this glass, which learned potentials quenched from the melt and DFT then relaxed. One cell's values scatter about the glass's. So fast a quench leaves more disorder than a real glass has, and the composition may really crystallise or unmix. VASP then calculated the cells in r²SCAN at one k-point, without spin. A cell counts as relaxed if no force is over 0.15 eV/Å. A learned potential proposes how the ions follow a strain, and directions in which it slides are pinned. That can leave one cell's modulus a fifth too high. The moduli are Voigt's averages, an upper bound. Neighbours are counted within the mean of their solid-angle shells, and their means are over the atoms. The mean bond length averages each kind of bond's median. The formation energy is from the elements' crystals and molecules, whose runs had their own cutoff and k-meshes, with no correction.", "check_against_measurements": {"summary": "Against measurements on amorphous metals, this method's mean error, and its root-mean-square error in a change, were: density 3% high and 9% (31 cases); Young's modulus 9% low and 17% (58 cases, and 2 with no value). Over amorphous materials of all sorts, they were 1% high and 2% for 50 bond lengths, and 1% high and 13% for 53 coordination numbers. No formation energy or thermal conductivity was compared. Magnetisations were compared almost only for alloys rich in Fe, Co and Ni. The spins start parallel, so a dilute alloy can keep a moment here and really be no ferromagnet, as Co₄₅Y₅₅ did, with 0.12 T.", "properties": {"density": {"bar": "missed, with an error in a change of 9%, against a bar of 5.5% and 80% for predicting no change", "least_change_taken_as_resolved": "10%"}, "Young's modulus": {"bar": "missed, with an error in a change of 17% (20% among films), against a bar of 11% and 81% for predicting no change", "least_change_taken_as_resolved": "22%"}}}, "caution": "Some of these results are doubtful; see the notes after them.", "atoms_in_the_cell": {"Si": 36, "W": 64}, "density_g_per_cm3": 14.067, "mean_coordination": 12.2, "mean_bond_length_angstrom": 2.79, "formation_energy_ev_per_atom": 0.125, "failures": ["It gave no elastic constants. The learned potential, which proposes the ions' moves, kept sliding into other minima."], "structure_from_the_learned_potential": {"cubic_cell_side_angstrom": 11.455, "positions_angstrom": {"Si": [[2.329, 7.137, 11.103], [10.618, 1.579, 11.133], [9.25, 7.309, 1.7], [9.281, 10.523, 7.124], [8.852, 9.819, 2.082], [0.621, 8.442, 5.344], [5.436, 5.807, 10.335], [10.53, 1.362, 7.073], [10.896, 4.613, 0.999], [8.521, 5.7, 3.845], [2.115, 0.141, 4.612], [3.68, 2.332, 7.21], [4.708, 8.757, 1.147], [1.22, 4.521, 5.256], [8.261, 0.784, 2.617], [6.273, 5.444, 2.62], [8.349, 2.735, 0.363], [0.225, 9.176, 10.238], [9.723, 8.362, 6.01], [2.776, 8.321, 8.288], [6.905, 11.162, 6.726], [8.273, 4.054, 5.645], [6.623, 1.949, 10.333], [1.248, 3.246, 2.782], [4.268, 11.298, 1.284], [10.64, 11.441, 3.321], [10.053, 4.476, 9.136], [2.591, 2.154, 9.26], [1.184, 9.883, 2.501], [6.716, 0.706, 4.537], [3.366, 4.231, 10.984], [7.312, 3.553, 7.897], [4.968, 3.776, 4.186], [1.357, 4.437, 7.821], [2.991, 7.982, 4.54], [0.264, 6.452, 3.008]], "W": [[0.84, 5.17, 10.307], [11.237, 10.835, 5.614], [10.341, 11.192, 9.39], [9.099, 1.719, 4.845], [3.798, 4.692, 6.54], [5.271, 9.442, 7.925], [2.722, 9.752, 6.235], [9.565, 8.481, 8.645], [4.577, 1.079, 3.521], [7.649, 10.625, 9.062], [3.309, 5.556, 3.956], [4.581, 7.411, 6.276], [0.146, 7.765, 0.754], [4.922, 3.578, 9.02], [5.252, 7.625, 3.341], [10.647, 8.761, 3.411], [1.298, 0.271, 10.444], [10.994, 10.691, 0.823], [3.557, 10.037, 3.248], [2.859, 2.584, 4.856], [1.978, 0.845, 1.925], [5.773, 10.433, 10.872], [8.496, 4.897, 1.439], [0.161, 2.508, 9.045], [0.332, 1.97, 4.738], [8.935, 2.109, 9.296], [4.475, 8.129, 10.142], [4.311, 6.126, 1.134], [8.418, 0.224, 0.14], [5.996, 6.007, 7.929], [7.828, 8.046, 3.826], [5.442, 0.818, 8.523], [7.683, 4.659, 10.081], [6.347, 5.677, 5.198], [7.157, 7.746, 9.575], [5.636, 9.672, 4.988], [1.349, 2.802, 0.218], [6.001, 2.616, 6.045], [3.281, 10.79, 9.008], [7.377, 8.432, 6.765], [4.374, 0.266, 6.117], [2.489, 7.747, 2.21], [6.855, 7.153, 0.717], [8.508, 10.447, 4.683], [0.439, 9.374, 7.751], [4.1, 1.632, 11.061], [10.392, 4.157, 3.68], [8.681, 6.009, 7.556], [3.151, 5.911, 8.942], [10.356, 2.091, 2.036], [10.71, 6.207, 5.286], [8.982, 9.067, 11.13], [3.737, 3.261, 2.021], [6.186, 1.424, 1.344], [5.889, 3.949, 0.504], [6.43, 10.24, 2.326], [10.564, 3.838, 6.648], [7.279, 3.151, 3.248], [1.586, 0.73, 7.323], [2.477, 9.798, 0.271], [9.65, 6.456, 10.681], [11.308, 6.543, 8.133], [1.84, 5.282, 1.453], [1.939, 6.735, 6.472]]}}, "structure_relaxed_by_dft": {"cubic_cell_side_angstrom": 11.468, "positions_angstrom": {"Si": [[2.303, 7.127, 11.163], [10.621, 1.592, 11.104], [9.277, 7.35, 1.666], [9.241, 10.62, 7.083], [8.831, 9.834, 2.089], [0.654, 8.468, 5.322], [5.452, 5.841, 10.351], [10.514, 1.403, 7.069], [10.898, 4.532, 0.959], [8.574, 5.648, 3.882], [2.113, 0.173, 4.636], [3.663, 2.324, 7.268], [4.695, 8.757, 1.157], [1.245, 4.516, 5.176], [8.294, 0.78, 2.629], [6.35, 5.524, 2.611], [8.378, 2.756, 0.372], [0.163, 9.216, 10.231], [9.725, 8.433, 5.968], [2.816, 8.336, 8.285], [6.904, 11.1, 6.709], [8.226, 4.056, 5.778], [6.636, 1.871, 10.424], [1.328, 3.145, 2.797], [4.305, 11.309, 1.253], [10.648, 11.454, 3.371], [10.064, 4.495, 9.137], [2.56, 2.115, 9.27], [1.161, 9.831, 2.432], [6.716, 0.721, 4.502], [3.322, 4.241, 11.023], [7.174, 3.262, 7.997], [4.998, 3.83, 4.15], [1.371, 4.483, 7.887], [3.02, 8.022, 4.579], [0.189, 6.487, 2.986]], "W": [[0.823, 5.176, 10.372], [11.251, 10.833, 5.659], [10.319, 11.257, 9.355], [9.105, 1.812, 4.838], [3.776, 4.708, 6.659], [5.306, 9.426, 7.937], [2.729, 9.795, 6.249], [9.571, 8.523, 8.621], [4.544, 1.054, 3.518], [7.69, 10.625, 9.03], [3.316, 5.583, 4.026], [4.555, 7.381, 6.31], [0.163, 7.889, 0.777], [4.897, 3.563, 9.075], [5.261, 7.629, 3.349], [10.652, 8.814, 3.426], [1.305, 0.232, 10.398], [11.011, 10.738, 0.794], [3.513, 10.068, 3.235], [2.922, 2.618, 4.91], [1.97, 0.724, 1.782], [5.82, 10.407, 10.878], [8.521, 4.942, 1.404], [0.142, 2.552, 9.04], [0.337, 2.017, 4.767], [8.896, 2.136, 9.354], [4.429, 8.118, 10.205], [4.306, 6.074, 1.2], [8.452, 0.227, 0.159], [6.032, 5.986, 7.935], [7.827, 7.989, 3.795], [5.523, 0.852, 8.502], [7.68, 4.648, 10.019], [6.362, 5.708, 5.186], [7.189, 7.758, 9.578], [5.584, 9.691, 4.99], [1.344, 2.772, 0.176], [6.006, 2.623, 5.987], [3.369, 10.796, 9.047], [7.359, 8.348, 6.776], [4.39, 0.283, 6.156], [2.512, 7.723, 2.264], [6.891, 7.184, 0.674], [8.457, 10.447, 4.688], [0.492, 9.344, 7.773], [4.13, 1.656, 11.065], [10.482, 4.177, 3.608], [8.743, 6.042, 7.593], [3.14, 5.945, 8.985], [10.451, 2.035, 2.017], [10.724, 6.239, 5.319], [8.968, 9.105, 11.147], [3.721, 3.258, 2.024], [6.182, 1.455, 1.402], [5.911, 3.996, 0.526], [6.416, 10.223, 2.358], [10.637, 3.921, 6.599], [7.327, 3.229, 3.254], [1.592, 0.721, 7.292], [2.512, 9.832, 0.198], [9.664, 6.466, 10.685], [11.347, 6.604, 8.196], [1.777, 5.281, 1.537], [1.912, 6.694, 6.445]]}}, "notes_on_the_results": {"known_limit": "This method's moduli of metallic glasses are probably too high for r²SCAN, because DFT's stresses are taken along the ions' moves that a learned potential proposes. "}, "run_times": ["melt and quench on the learned potential PET-MAD-S 1.6 (with VASP's single points, to correct its pressure), 6 runs (100 atoms): 5,526 to 8,148 s each on 4 vCPUs (AMD EPYC).", "r²SCAN relaxation in VASP, 6 runs (100 atoms): 1,149 to 2,636 s each on 16 vCPUs (AMD EPYC, Intel Xeon).", "r²SCAN elastic constants in VASP, 5 runs (100 atoms): 1,184 to 2,367 s each on 16 vCPUs (AMD EPYC, Intel Xeon).", "r²SCAN elastic constants in VASP, with no result: 298 s on 16 vCPUs (Intel Xeon)."]}